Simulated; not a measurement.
{"formula": "CaMgB6O8(OH)6·3H2O", "space_group": "P2/c", "property": "spin–orbit splittings at the band edges", "method": {"name": "r²SCAN with spin–orbit coupling", "program": "dft", "known_error": "In our tests on 11 semiconductors with no atom heavier than tellurium, r²SCAN's split-off energies were typically 5% under the measured ones (in Carrier and Wei, arXiv:cond-mat/0403409), while its gaps are usually too narrow, and its spin splittings have had only one test against measurement (Sakano et al., arXiv:1205.3005)."}, "notes": ["The bands, and so the gap, were made self-consistent with spin–orbit coupling, with no atom moved.", "The crystal has an inversion, which with time reversal keeps every level twofold, so no band's spins are split.", "Coordinates of k are in the reciprocal axes of the conventional cell.", "The remaining notes are on the crystal's structure and ground state.", "The gap in r²SCAN is typically 20 to 30% too narrow, by our tests."], "values": {"r²SCAN_gap_without_the_coupling_eV": 6.11, "r²SCAN_gap_with_the_coupling_eV": 6.11, "valence_top_at": "zone-boundary point k = (0.5, 0, 0)", "conduction_bottom_at": "Γ", "valence_spin_splitting_meV": 0, "valence_spin_splitting_coefficient_α_eV_Å": 0, "conduction_spin_splitting_meV": 0, "conduction_spin_splitting_coefficient_α_eV_Å": 0}, "structure": {"cell": {"a": 11.73, "b": 6.665, "c": 8.218, "beta": 102.67}, "sites": [["Ca", "2e", 0, 0.0243, 0.25], ["Mg", "2b", 0.5, 0.5, 0], ["H", "4g", 0.0593, 0.334, 0.0107], ["H", "4g", 0.1551, 0.5074, 0.2217], ["H", "4g", 0.2818, 0.4734, 0.5278], ["H", "4g", 0.4003, 0.1277, 0.9499], ["H", "4g", 0.4307, 0.287, 0.2399], ["H", "4g", 0.4775, 0.1465, 0.5985], ["B", "4g", 0.1157, 0.2615, 0.5505], ["B", "4g", 0.2684, 0.0043, 0.656], ["B", "4g", 0.2758, 0.2135, 0.4074], ["O", "2f", 0.5, 0.3767, 0.25], ["O", "4g", 0.0097, 0.2166, 0.973], ["O", "4g", 0.1458, 0.4684, 0.6037], ["O", "4g", 0.1514, 0.2292, 0.3931], ["O", "4g", 0.1741, 0.1126, 0.6784], ["O", "4g", 0.3095, 0.1592, 0.2524], ["O", "4g", 0.3253, 0.0528, 0.5321], ["O", "4g", 0.3321, 0.4085, 0.4631], ["O", "4g", 0.451, 0.2201, 0.9043]], "relaxed_in": "r²SCAN", "starting_structure": "a calculated one from the Materials Project"}, "ground_state": {"method": "r²SCAN", "program": "dft", "energy_above_hull_meV_per_atom": 0, "magnetic_order": "none"}, "notes_on_the_results": {"notes": ["Without the coupling, neither edge is a threefold level that lies clear of the other bands, so no split-off energy is given."]}, "run_times": {"this_property": ["r²SCAN+SOC single point with band energies (74 atoms, 18 k-points, with a search for the band edges over many further k-points): 42 s on 16 vCPUs (AMD EPYC)."]}}